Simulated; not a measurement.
{"subject": "Diffusion of one Al adatom at an A step (with a square microfacet), with Cu in every second site of its edge, of Al(111)", "series": ["Al adatoms at an A step (with a square microfacet) of Al(111), with a solute in its edge, in which the solute changes"], "substrate": "The cell has Al₇₈Cu₂ and one adatom, in 11.28 × 11.63 Å at 90°, and is 24.7 Å high. It was cut from the fcc crystal (a = 3.990 Å in r²SCAN+rVV10), with close-packed rows along x, and its lowest 40 atoms are held. The slab is the vicinal (3 2 2) face, whose straight steps have no kinks and lie only four or five rows apart. The added element's arrangement is a chosen model, and wasn't compared with others, such as mixed, clustered or misfitted ones. The clean slab was relaxed in each semilocal method, also from one random shake, which found nothing lower by over 0.02 eV. No other reconstruction was tried, whatever the real face does.", "method": {"r²SCAN+rVV10": "Plane-wave PAW in the DFT code, with a cutoff of 450 eV (the middle of a smooth one), 3 × 3 k-points centred on Γ, Gaussian smearing of 0.15 eV extrapolated to zero, and a dipole correction. Sites and saddles were run without spin, unless a test of each found a lower magnetic state. Each site and saddle is converged to 0.03 eV/Å on DFT's own forces, and each saddle's DFT curvature along its path is negative or nearly zero, unless a doubt says otherwise. Forces had an SCF tolerance of 1e-6 eV an atom, which is looser than the default. Each energy had the default, and the program's search for lower electronic states.", "PBEsol": "Converged in the same way at its own lattice constant (+0.6%), with a cutoff of 420 eV. Its points began at r²SCAN+rVV10's, and it had no search of its own for other sites or paths.", "RPBE": "Converged in the same way at its own lattice constant (+1.9%), with a cutoff of 420 eV. Its points began at r²SCAN+rVV10's, and it had no search of its own for other sites or paths.", "search": "The learned potential PET-MAD-S v1.6.0 and then PET-OMAD-S v1.0.0, corrected to this case's 53 r²SCAN+rVV10 points, proposed the structures. From 24 unlike places it found 5 sites and traced 7 paths between sites, and 3 exchanges with one surface atom, of which DFT followed the lowest if it came within about 0.6 eV of the hops. Every energy here is DFT's, but which sites a saddle joins, and the stability of each point in other directions, rest on that corrected potential.", "left_out": "The energies have no zero-point or thermal part, and no spin–orbit coupling. The cell is neutral, and the surface has no defects but those named."}, "known_errors": ["Against 5 measured barriers along steps, r²SCAN+rVV10's median error is 35% (0.27 eV), and against 10 measured Ehrlich–Schwoebel barriers it is 0.15 eV (120% of their mean size), with 0.68 eV the worst. PBEsol's are 39% and 136%, and RPBE's 30% and 98%. Always guessing the median measured value would err by 18% and 0.05 eV (44%), so both miss our marks. It was noticed afterwards that one measured descent probably counts from a trap at the step's brink. Counted so, r²SCAN+rVV10's median error falls to 0.10 eV (85%), which still misses. Real steps have kinks, at which descent can be easier. On flat faces, mostly of metals, r²SCAN+rVV10's barriers have a median error of 26% against 87 measurements, which misses our mark of 20%.", "Against 26 measured adsorption energies of metal atoms, nearly all on metals, r²SCAN+rVV10's median error is 26% (0.53 eV; always guessing the measured median gives 15%), and it binds too strongly in 21. That misses our mark of 10%.", "A harder search from other starts, begun on another potential, was made for 7 random cases of this sort (1 slower one had not ended, and may do worse). It changed none of 27 barriers by over 0.03 eV, and 1 more had a value in only one of the searches. Rearranged structures are only met by chance, and it met one over 0.1 eV below the usual search's lowest in none of those cases.", "In 4 random cases at steps, one more layer with a finer k-mesh and more vacuum changed barriers by a mean of 0.02 eV (4% of their mean size) and at most 0.05 eV, and adsorption energies by a mean of 0.01 eV (1% or less of their mean size) and at most 0.01 eV. It changed one case's Ehrlich–Schwoebel barriers by more, from +0.09 to -0.06 eV by a hop, and from -0.07 to -0.16 by exchange. Wider terraces weren't tried. "], "meanings": "An adsorption energy is from the clean slab and the free atom, and is negative where the atom binds. The terrace's hop runs along the step, between the first and second rows behind the edge's own. A barrier for descending counts from the lowest site at the brink, or from the terrace's if the brink has none. An Ehrlich–Schwoebel barrier is the descent's saddle less that of the terrace's hop. In an exchange the adatom takes the place of an atom of the edge, and pushes it out to the step's foot. Exchange on the terrace and along the foot isn't covered, though on some (100) faces it is the terrace's easier move.", "energies_eV": {"barrier for hopping on the terrace": {"r²SCAN+rVV10": 0.058, "PBEsol": 0.085, "RPBE": 0.058}, "barrier for hopping along the step's foot": {"r²SCAN+rVV10": 0.533, "PBEsol": 0.459, "RPBE": 0.438}, "barrier for descending by a hop": {"r²SCAN+rVV10": 0.002, "PBEsol": 0.0, "RPBE": 0.004}, "Ehrlich–Schwoebel barrier, by a hop": {"r²SCAN+rVV10": 0.004, "PBEsol": 0.009, "RPBE": -0.007}, "barrier for descending by exchange": {"r²SCAN+rVV10": 0.002, "PBEsol": 0.0, "RPBE": 0.004}, "Ehrlich–Schwoebel barrier, by exchange": {"r²SCAN+rVV10": 0.004, "PBEsol": 0.009, "RPBE": -0.007}, "energy at the step's foot, from the terrace": {"r²SCAN+rVV10": -0.842, "PBEsol": -0.753, "RPBE": -0.616}, "adsorption energy at the step's foot": {"r²SCAN+rVV10": -3.628, "PBEsol": -3.674, "RPBE": -3.019}}, "agreement_between_methods": ["The barrier for hopping along the step's foot spans 0.095 eV among these 3 methods, or 20% of their mean size.", "The adsorption energy at the step's foot spans 0.655 eV among these 3 methods, or 19% of their mean size.", "Of descent by a hop and descent by exchange, the two lie within 0.02 eV in r²SCAN+rVV10, PBEsol and RPBE."], "rates_per_second": {"about": "At 25, 100, 250 and 400 °C, for crossing one copy of that saddle from the site that its barrier counts from, by transition-state theory with no tunnelling or recrossing. Every method takes r²SCAN+rVV10's prefactors, which treat the adatom alone, on a held slab, as a quantum harmonic oscillator. The prefactors haven't been checked against measurements, and an error of 0.1 eV in a barrier changes a rate 49-fold at 25 °C and 5.6-fold at 400 °C.", "hopping on the terrace": {"prefactor": "3.4e12, 3.4e12, 3.4e12, 3.4e12 (from vibrations of 2.5, 5.9 and 6.8 THz at the site, and 4.5 and 6.7 THz across the saddle)", "note": "The barrier is under 3 kT from 25 °C in r²SCAN+rVV10 and RPBE, and from 100 °C in PBEsol. The motion is then no longer by separate hops, and the rate is only a scale.", "r²SCAN+rVV10": "3.6e11, 5.6e11, 9.3e11, 1.2e12", "PBEsol": "1.3e11, 2.4e11, 5.1e11, 7.8e11", "RPBE": "3.6e11, 5.6e11, 9.3e11, 1.2e12", "fastest_over_slowest": "2.9, 2.3, 1.8, 1.6"}, "hopping along the step's foot": {"prefactor": "7.9e12, 7.8e12, 7.7e12, 7.6e12 (from vibrations of 5.3, 6.1 and 7.0 THz at the site, and 4.2 and 7.0 THz across the saddle)", "r²SCAN+rVV10": "7.8e3, 4.9e5, 5.6e7, 7.8e8", "PBEsol": "1.4e5, 4.9e6, 2.9e8, 2.8e9", "RPBE": "3.1e5, 9.5e6, 4.6e8, 4.0e9", "fastest_over_slowest": "40, 19, 8.2, 5.1"}, "descending by a hop": {"prefactor": "3.4e12, 3.4e12, 3.4e12, 3.4e12 (assumed to be that for hopping on the terrace, so these rates may be tenfold off or more)", "note": "The barrier is under 3 kT from 25 °C in r²SCAN+rVV10, PBEsol and RPBE. The motion is then no longer by separate hops, and the rate is only a scale.", "r²SCAN+rVV10": "3.2e12, 3.2e12, 3.2e12, 3.2e12", "PBEsol": "3.4e12, 3.4e12, 3.4e12, 3.4e12", "RPBE": "2.9e12, 3.0e12, 3.1e12, 3.1e12", "fastest_over_slowest": "1.2, 1.1, 1.1, 1.1"}, "descending by exchange": {"prefactor": "3.4e12, 3.4e12, 3.4e12, 3.4e12 (assumed to be that for hopping on the terrace, so these rates may be tenfold off or more)", "note": "The barrier is under 3 kT from 25 °C in r²SCAN+rVV10, PBEsol and RPBE. The motion is then no longer by separate hops, and the rate is only a scale.", "r²SCAN+rVV10": "3.2e12, 3.2e12, 3.2e12, 3.2e12", "PBEsol": "3.4e12, 3.4e12, 3.4e12, 3.4e12", "RPBE": "2.9e12, 3.0e12, 3.1e12, 3.1e12", "fastest_over_slowest": "1.2, 1.1, 1.1, 1.1"}}, "sites_and_saddles_in_r²SCAN+rVV10": {"terrace site": {"nearest_neighbours_A": "1 Al at 2.58, 1 Al at 2.59, 1 Al at 2.91, 1 Al at 2.95", "distance_beyond_the_edge's_row_A": -3.53, "height_over_the_edge's_row_A": 2.02, "most_displaced_atom_of_the_slab": "Al, by 0.33 Å", "adatom's_Hirshfeld_moment_muB": 0.0, "change_in_the_work_function_eV": 0.08, "atoms_around_the_adatom_A": "Al 0.00 0.00 0.00; Al 0.78 1.03 -2.23; Al -0.85 -1.81 -1.65; Al 1.98 -1.44 -1.57; Al -2.03 0.79 -1.99; Al -0.76 3.26 -2.63; Al 3.56 0.91 -2.18; Al 0.63 -1.18 -4.07; Al -3.63 -1.56 -1.68; Al 0.85 -4.02 -1.29"}, "saddle on the terrace": {"energy_over_the_terrace_site_eV": 0.058, "nearest_neighbours_A": "1 Al at 2.62, 2 Al at 2.68", "distance_beyond_the_edge's_row_A": -3.3, "height_over_the_edge's_row_A": 2.1, "most_displaced_atom_of_the_slab": "Cu, by 0.13 Å", "adatom's_Hirshfeld_moment_muB": 0.0, "change_in_the_work_function_eV": 0.07, "adatom's_rough_share_of_the_motion_along_the_path": 0.51, "atoms_around_the_adatom_A": "Al 0.00 0.00 0.00; Al -0.01 1.17 -2.34; Al 1.45 -1.39 -1.77; Al -1.46 -1.39 -1.77; Al 2.83 1.08 -2.22; Al -2.84 1.08 -2.23; Cu 0.00 -3.51 -1.77"}, "site at the brink": {"energy_over_the_terrace_site_eV": 0.06, "nearest_neighbours_A": "1 Al at 2.60, 1 Al at 2.69, 1 Al at 2.70", "distance_beyond_the_edge's_row_A": -1.29, "height_over_the_edge's_row_A": 2.11, "most_displaced_atom_of_the_slab": "Al, by 0.19 Å", "adatom's_Hirshfeld_moment_muB": 0.0, "change_in_the_work_function_eV": 0.09, "atoms_around_the_adatom_A": "Al 0.00 0.00 0.00; Al 0.00 -1.87 -1.80; Al 1.43 0.67 -2.18; Al -1.43 0.67 -2.18; Cu 2.87 -1.44 -2.16; Cu -2.88 -1.44 -2.16; Al 0.00 3.05 -2.67"}, "saddle of the descent by a hop": {"energy_over_the_terrace_site_eV": 0.062, "nearest_neighbours_A": "1 Al at 2.59, 1 Al at 2.66, 1 Al at 2.73", "distance_beyond_the_edge's_row_A": -1.19, "height_over_the_edge's_row_A": 2.06, "most_displaced_atom_of_the_slab": "Al, by 0.39 Å", "adatom's_Hirshfeld_moment_muB": 0.0, "change_in_the_work_function_eV": 0.09, "adatom's_rough_share_of_the_motion_along_the_path": 0.27, "atoms_around_the_adatom_A": "Al 0.00 0.00 0.00; Al -0.35 -1.85 -1.78; Al 1.37 0.77 -2.15; Al -1.50 0.79 -2.14; Cu 2.86 -1.32 -2.13; Cu -2.96 -1.32 -2.13; Al -0.06 3.16 -2.65"}, "site at the step's foot": {"energy_over_the_terrace_site_eV": -0.842, "nearest_neighbours_A": "1 Cu at 2.60, 1 Al at 2.63, 1 Al at 2.64, 1 Al at 2.71, 1 Al at 2.82", "distance_beyond_the_edge's_row_A": 2.05, "height_over_the_edge's_row_A": -0.02, "most_displaced_atom_of_the_slab": "Al, by 0.26 Å", "adatom's_Hirshfeld_moment_muB": 0.0, "change_in_the_work_function_eV": 0.02, "atoms_around_the_adatom_A": "Al 0.00 0.00 0.00; Cu -1.39 2.09 -0.67; Al -1.44 -0.08 -2.20; Al 1.73 1.97 -0.33; Al 1.57 -0.15 -2.21; Al 0.08 -2.42 -1.44; Al 0.12 2.26 -2.69; Al -2.73 -2.53 -1.69"}, "saddle along the step's foot": {"energy_over_the_terrace_site_eV": -0.309, "nearest_neighbours_A": "1 Al at 2.56, 1 Cu at 2.59, 2 Al at 2.92", "distance_beyond_the_edge's_row_A": 2.52, "height_over_the_edge's_row_A": -0.03, "most_displaced_atom_of_the_slab": "Al, by 0.43 Å", "adatom's_Hirshfeld_moment_muB": 0.0, "change_in_the_work_function_eV": 0.03, "adatom's_rough_share_of_the_motion_along_the_path": 0.93, "atoms_around_the_adatom_A": "Al 0.00 0.00 0.00; Al 0.00 0.43 -2.53; Cu 0.00 2.48 -0.76; Al -1.39 -2.00 -1.61; Al 1.39 -2.00 -1.62; Al 2.83 0.31 -2.17; Al -2.83 0.31 -2.17; Al 2.80 2.41 -0.44; Al -2.80 2.42 -0.44"}}, "clean_surface": {"work_function_eV": {"r²SCAN+rVV10": 4.21, "PBEsol": 4.16, "RPBE": 4.03}}, "free_atom": {"moment_muB": {"r²SCAN+rVV10": 1.0, "PBEsol": 1.0, "RPBE": 1.0}}, "run_times": ["r²SCAN+rVV10 relaxation of a bulk metal in the DFT code (1 atoms): 7 s on 8 vCPUs (AMD EPYC).", "r²SCAN+rVV10 relaxation of a clean slab (80 atoms): 196 s on 16 vCPUs (AMD EPYC).", "search for sites and paths on the learned potential PET-MAD-S v1.6.0 (81 atoms): 762 s on 8 vCPUs (Intel Xeon).", "r²SCAN+rVV10 single points that steer the search in the DFT code, 8 runs (81 atoms): 10 to 31 s each on one H100.", "search for sites and paths on the learned potential PET-OMAD-S v1.0.0, corrected to the DFT points so far (81 atoms): 407 s on 16 vCPUs (AMD EPYC).", "search for sites and paths on the learned potential PET-OMAD-S v1.0.0, corrected to the DFT points so far, 4 runs (81 atoms): 243 to 387 s each on 8 vCPUs (Intel Xeon).", "r²SCAN+rVV10 points that settle a minimum, and its search for lower states, in the DFT code, 5 runs (81 atoms): 25 to 34 s each on one H100.", "r²SCAN+rVV10 points that settle a saddle, and its search for lower states, in the DFT code, 6 runs (81 atoms): 29 to 93 s each on one H100.", "r²SCAN+rVV10 single point of a clean slab, with the search for lower states, in the DFT code (80 atoms): 22 s on one H100.", "r²SCAN+rVV10 states of a free atom in the DFT code (1 atoms): 222 s on 8 vCPUs (AMD EPYC).", "r²SCAN+rVV10 single points for the adatom's vibrations in the DFT code, 4 runs (81 atoms): 16 to 21 s each on one H100.", "PBEsol relaxation of a bulk metal in the DFT code (1 atoms): 5 s on 8 vCPUs (AMD EPYC).", "PBEsol relaxation of a clean slab, 2 runs (80 atoms): 9 to 15 s each on one H100.", "PBEsol single point of a clean slab, with the search for lower states, in the DFT code (80 atoms): 14 s on one H100.", "PBEsol states of a free atom in the DFT code (1 atoms): 65 s on 8 vCPUs (AMD EPYC).", "PBEsol points that settle a minimum, and its search for lower states, in the DFT code, 3 runs (81 atoms): 22 to 27 s each on one H100.", "PBEsol points that settle a saddle, and its search for lower states, in the DFT code, 6 runs (81 atoms): 21 to 30 s each on one H100.", "RPBE relaxation of a bulk metal in the DFT code (1 atoms): 6 s on 8 vCPUs (AMD EPYC).", "RPBE relaxation of a clean slab, 2 runs (80 atoms): 15 to 16 s each on one H100.", "RPBE single point of a clean slab, with the search for lower states, in the DFT code (80 atoms): 17 s on one H100.", "RPBE states of a free atom in the DFT code (1 atoms): 41 s on 8 vCPUs (AMD EPYC).", "RPBE points that settle a minimum, and its search for lower states, in the DFT code, 3 runs (81 atoms): 19 to 24 s each on one H100.", "RPBE points that settle a saddle, and its search for lower states, in the DFT code, 6 runs (81 atoms): 21 to 49 s each on one H100."]}